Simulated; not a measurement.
{"formula": "La2Rh4As3P", "space_group": "P-4m2", "property": "magnetic ground state among collinear orders", "method": {"name": "r²SCAN", "program": "dft", "known_error": "On metals with no moment on V to Ni or in an f shell in our tests, it told rightly whether a magnet has a net moment or is an antiferromagnet in 4 of 7, gave moments to 7 of 18 that have no magnetic order, and made weak magnets' moments several times too large. Its competing phases and elements may have used any of our builds. Put on one zero, their energies agreed within 0.13 meV per atom in nine of ten, but about one magnetic run in fifty ended in another state."}, "notes": ["The moments are spins alone, and a site's is that within a sphere whose radius is about 0.4 of its atom's shortest bond.", "A label such as Rh1 counts that element's sites, in the structure's order."], "caution": "Some of these results are doubtful; see the notes after them.", "values": {"magnetic_order": "antiferromagnetic", "kind_of_order_is_decided_in_this_method": false, "net_moment_μB_per_formula_unit": 0.0, "site_moments_μB": {"Rh1": [0.3, -0.3], "Rh2": [0.3, -0.3]}, "list_of_orders": [{"order": "the ground state's order (spins opposed in none of the Rh1–Rh2 pairs at 3.05 Å, none of the Rh2–Rh2 pairs at 4.31 Å and all of the Rh1–Rh1 pairs at 9.80 Å)", "energy_meV_per_magnetic_atom": -1.5}, {"order": "parallel spins", "energy_meV_per_magnetic_atom": 0}, {"order": "spins opposed in all of the Rh2–Rh2 pairs at 4.31 Å (0.2 μB on only half of the Rh)", "energy_meV_per_magnetic_atom": 0.1}]}, "structure": {"cell": {"a": 4.318, "c": 9.783}, "sites": [["La", "2g", 0, 0.5, 0.2594], ["Rh", "1a", 0, 0, 0], ["Rh", "1b", 0.5, 0.5, 0], ["Rh", "2g", 0, 0.5, 0.6074], ["As", "1c", 0.5, 0.5, 0.5], ["As", "2g", 0, 0.5, 0.8634], ["P", "1d", 0, 0, 0.5]], "relaxed_in": "r²SCAN", "starting_structure": "a calculated one from the Alexandria database"}, "ground_state": {"method": "r²SCAN", "program": "dft", "energy_above_hull_meV_per_atom": 43}, "notes_on_the_results": {"notes": ["By their coarse meshes of k-points, the list's energies can be several meV off.", "The magnetic order is undecided, since the lowest states are too close to rank with confidence. One of them has a net moment of 0.6 μB per formula unit, and the values are for another. Spins are parallel out to 9.66 Å, and opposed in all of the Rh1–Rh1 pairs at 9.78 Å and in all of the Rh2–Rh2 pairs at 9.78 Å. The spins form alternating (001) layers, 9.8 Å apart. DFT often gives a metal weak moments that the real one lacks, so this one's may not be real.", "This is the lowest state found from ten collinear starts. The list's distances and energies, per magnetic atom, are from rougher runs with fewer k-points, on the structure relaxed from parallel spins. With the two compared states relaxed and with the full k-points, this state lies 1.4 meV per magnetic atom below parallel spins. The list leaves out further states, from +0.4 up. The atoms that count as magnetic here are half of the Rh."]}}